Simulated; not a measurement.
{"formula": "Cs2CdSn3Se8", "space_group": "P2_12_12_1", "property": "point defect", "of": {"defect": "Sn on Cd's site"}, "method": {"name": "r²SCAN+rVV10 supercell at one k-point, searched from several starting structures in PBEsol, corrected for its size, and set against HSE06's band edges", "program": "VASP 6.6.1, with our DFT code for the band edges and the permittivity, and pydefect 0.10.1 for the correction"}, "notes": ["Charges from +2 to 0 were calculated, in a supercell of 112 atoms whose images lie 15.0 Å apart. There, at one mean-value k-point, away from Γ, VASP relaxed eleven defect structures with PBEsol, and then, with r²SCAN+rVV10, the best at each charge that the defect held. A relaxation stops, often at its first step in the second functional, once it is predicted to gain under 4 meV more in the first or 8 meV in the second, and that gain is counted. One that runs out of steps may have up to 50 meV left. The size correction (after Kumagai and Oba) uses a static permittivity taken as 7.8 to 11.7 by axis. In our DFT code's perturbation theory with r²SCAN a polar vibration is too near zero in frequency to fix the permittivity, and that vibration is taken as real and very soft.", "Only the nearest neighbours are listed, so longer bonds may be left out.", "The remaining notes are on the crystal's structure and ground state.", "The gap in r²SCAN+rVV10 is typically 20 to 30% too narrow, by our tests."], "caution": "Some of these results are doubtful; see the notes after them.", "values": {"host_band_gap_eV": 2.02, "stable_charges": null, "transition_levels": [{"charges": "+2/+1", "above_valence_band_eV": null, "below_conduction_band_eV": null}, {"charges": "+1/0", "above_valence_band_eV": null, "below_conduction_band_eV": null}], "formation_energy_with_fermi_level_at_valence_band_top_eV": {"+2": -1.96, "+1": null, "0": 0.56}, "formation_energy_with_fermi_level_in_mid_gap_eV": null, "growth_for_these_energies": {"favours_the_defect": "most", "chemical_potentials_from_elements_at_0_K_eV": {"Sn": -0.58, "Cd": -1.3}, "in_equilibrium_with": ["solid SnSe₂ from the Materials Project", "solid CsSnSe₂ from Alexandria"]}, "opposite_growth": {"chemical_potentials_from_elements_at_0_K_eV": {"Sn": -1.43, "Cd": -1.44}, "in_equilibrium_with": ["solid CdSe from the Materials Project", "solid CsSnSe₃ from the Materials Project"], "adds_to_formation_energy_eV": 0.7}, "unpaired_electrons": {"+2": 0, "+1": 1, "0": 0}}, "structure": {"cell": {"a": 7.962, "b": 12.67, "c": 18.559}, "sites": [["Cs", "4a", 0.2442, 0.1844, 0.1565], ["Cs", "4a", 0.249, 0.8787, 0.0499], ["Cd", "4a", 0.0169, 0.9978, 0.3461], ["Sn", "4a", 0.0077, 0.479, 0.6535], ["Sn", "4a", 0.2341, 0.4258, 0.9847], ["Sn", "4a", 0.2393, 0.4433, 0.3231], ["Se", "4a", 0.0088, 0.1163, 0.9499], ["Se", "4a", 0.0151, 0.107, 0.7376], ["Se", "4a", 0.0253, 0.8751, 0.2298], ["Se", "4a", 0.0337, 0.8682, 0.4587], ["Se", "4a", 0.2358, 0.6323, 0.1588], ["Se", "4a", 0.2352, 0.6239, 0.9542], ["Se", "4a", 0.2411, 0.8596, 0.8506], ["Se", "4a", 0.2411, 0.6418, 0.3546]], "relaxed_in": "r²SCAN+rVV10", "starting_structure": "a measured one from the Crystallography Open Database"}, "ground_state": {"method": "r²SCAN+rVV10", "program": "our DFT code", "energy_above_hull_meV_per_atom": 0, "magnetic_order": "none"}, "notes_on_the_results": {"notes": ["Aligned by the mean electrostatic potential, HSE06's valence-band top lies 0.27 eV below r²SCAN+rVV10's, and its conduction-band bottom 0.23 eV above r²SCAN+rVV10's, whose gap is 1.52 eV with the supercell's settings. These values leave out spin–orbit coupling, which narrows the ground state's gap by 0.08 eV. Unless it is said below, a deep level stays put while those edges move, so its depth changes by that edge's shift.", "At a charge of +2, it has 4 Se at 2.55 Å, where Cd had 4 Se at 2.65 Å. At a charge of 0, it has 4 Se at 2.75 to 2.92 Å, where Cd had 4 Se at 2.65 Å, and lies 0.8 Å off the site. At a charge of +1 the defect has the localised electron. 27% of its orbital is on one Sn, with 57% in all on four Se nearby. The Sn's 4 bonds to Se, of 2.55 Å, lengthen by between 0.12 and 0.18 Å.", "The following capture's numbers are only for information, and aren't settled, since the energy of one of its two charges isn't. At a charge of +1 the defect can capture a hole from the valence-band top, which frees 1.16 eV. The atoms then move, by 5.4 amu^½ Å in mass-weighted distance, and give 0.57 eV to phonons, so the emission peaks at 0.59 eV. Of that relaxation, 0.07 eV is the correction for the cell's size, mostly for the ions' polarisation beyond it. The motion and its forces are only those within the cell. By the forces that set off that motion, the phonons' mean energy is 19 meV, and so the Huang–Rhys factor is 31. That makes the band 0.24 eV wide at half its height in the cold, and 0.41 eV at 300 K. The two states' parabolas cross 0.16 eV up, which is the classical barrier to capture without light. Any error in HSE06's gap passes into these energies.", "No run was made at a negative charge, since the search stops where PBEsol shows no level of the defect's own for more electrons, so such a state isn't ruled out.", "At a charge of +1 the electron is loosely trapped. In our tests such ones came out up to 1.1 eV deeper than in HSE06, so that charge's energy and levels aren't settled. That charge may be the lowest in mid-gap, so the energy there isn't settled.", "These numbers aren't settled, and are only for information. The charges that came out stable are +2, +1 and 0. With the Fermi level at the valence-band top, the formation energy came out at −0.80 eV at a charge of +1. A localised carrier's energy is from an orbital of the distorted cell without it, and moves with its band edge from r²SCAN to HSE06. Counted from the valence-band top, the runs put the level (+2/+1) at 1.16 eV and the level (+1/0) at 1.36 eV. In mid-gap the formation energy came out at 0.05 eV.", "With the Fermi level less than 0.98 eV above the valence-band top its energy is below zero, so it would form until it had pushed the Fermi level back."], "on_the_method": {"known_error": "This sort of defect wasn't checked systematically, but donors' levels deeper than 0.1 eV were 0.4 eV from measured ones on average, and anion vacancies' 0.6 eV; formation energies were 0.5 eV off for Schottky and Frenkel pairs, nearly all in halides, and a like calculation of neutral oxygen vacancies was 0.8 eV off."}}, "run_times": {"this_property": ["Our DFT code, r²SCAN single point, 2 runs (56 atoms): 22 s (6 k-points) and 2.6 min (24 k-points) on 16 vCPUs.", "Our DFT code, r²SCAN single point with band energies, 3 runs (56 atoms, 6 k-points): from 2.4 min (bands at 27 k-points) to 6.4 min (bands at 14 k-points) on 16 vCPUs (Intel Xeon), summing to 13 min.", "Our DFT code, HSE06 single point with band energies (56 atoms, 4 k-points, bands at 1 k-point): 24 min on 32 vCPUs (Intel Xeon).", "Our DFT code, r²SCAN single point with band energies (56 atoms, 18 k-points, bands at 4 k-points): 55 s on 16 vCPUs (AMD EPYC).", "Our DFT code, r²SCAN DFPT Γ-point phonons, permittivity and Born charges with their ground state (56 atoms, 12 k-points, 24-point k-mesh for the density and further k-points of its own for the field's response): 31 min on 16 vCPUs (AMD EPYC).", "pydefect, finite-size charge corrections, 14 runs: 2 to 7 s each on 4 vCPUs (AMD EPYC), summing to 45 s.", "Its runs, timed or not, include those on the perfect crystal, and any on an element, but not those behind its hull of competing phases."]}}